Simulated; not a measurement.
{"formula": "Mg3HgS4", "space_group": "Pmn2_1", "property": "piezoelectric response", "method": {"name": "r²SCAN, from the Berry phases and stresses of strained cells, the Born charges and the vibrations at Γ, at 0 K", "program": "dft", "known_error": "In our tests of r²SCAN on three crystals like wurtzite, d₃₃ was 2 to 20% from the measured one, and a soft crystal's coefficients, or those whose electrons' and atoms' parts largely cancel, can be much further off."}, "notes": ["The coefficients are the independent ones of one domain, in Voigt's notation, with x along a and y in the plane of a and b. e is for a held strain, and d for a free crystal.", "The values leave out spin–orbit coupling.", "The remaining notes are on the crystal's structure and ground state.", "The gap in r²SCAN is typically 20 to 30% too narrow, by our tests."], "values": {"largest_longitudinal_e_C_per_m2": 0.5, "largest_longitudinal_d_pC_per_N": 9.9, "largest_shear_d_pC_per_N": 14.7, "size_of_hydrostatic_d_pC_per_N": 0.3, "largest_longitudinal_g_mV_m_per_N": 116, "largest_thickness_coupling_k2_percent": 3.4, "largest_shear_thickness_coupling_k2_percent": 6.3, "largest_clamped_film_e31f_C_per_m2": 0.49, "largest_harvesting_figure_GPa": 3.1, "e_C_per_m2": {"e15": 0.24, "e24": 0.23, "e31": 0.27, "e32": 0.27, "e33": -0.5}, "d_pC_per_N": {"d15": 14.0, "d24": 13.6, "d31": 5.0, "d32": 5.1, "d33": -9.9}, "elastic_constants_GPa": {"C11": 86.4, "C12": 49.1, "C13": 42.4, "C22": 86.0, "C23": 42.4, "C33": 94.5, "C44": 16.9, "C55": 16.9, "C66": 18.4}}, "structure": {"cell": {"a": 8.114, "b": 7.025, "c": 6.585}, "sites": [["Mg", "2a", 0, 0.1684, 0], ["Mg", "4b", 0.2501, 0.6662, 0.0005], ["Hg", "2a", 0, 0.8333, 0.4975], ["S", "2a", 0, 0.1791, 0.6277], ["S", "2a", 0, 0.8351, 0.1064], ["S", "4b", 0.2413, 0.3389, 0.1282]], "relaxed_in": "r²SCAN", "starting_structure": "a calculated one from the Alexandria database"}, "ground_state": {"method": "r²SCAN", "program": "dft", "energy_above_hull_meV_per_atom": 29, "magnetic_order": "none"}, "notes_on_the_results": {"notes": ["The longitudinal e is largest in size along c, at −0.50 C/m². Of that, +0.55 comes from the electrons with the atoms held, and −1.05 from the atoms' shifts.", "A plate's most nearly longitudinal thickness vibration has a coupling k² of up to 3.4%, with the plate's normal along c. Along it, the static permittivity with the cell held is 8.7, and the stiffness against stretching is 94 GPa. A shear thickness vibration's k² is up to 6.3%, with the normal along (x, y, z) = (0.00, 0.53, 0.85). Its motion is along (x, y, z) = (0.00, 0.89, −0.46), with an e of 0.34 C/m² in size and a stiffness at zero field of 22.2 GPa. The static permittivity along that normal is 8.5.", "In a film that its substrate holds in the plane, the transverse coefficient e₃₁,f, which is the charge on its faces for a stretch in the plane, is up to 0.49 C/m² in size, with the film's normal along c. With that normal, e₃₁,f is +0.49 C/m² for any stretch in the plane. Of the +0.49, −0.53 comes from the electrons with the atoms held, and +1.02 from the atoms' shifts. The harvesting figure e₃₁,f²/ε is up to 3.1 GPa, with the normal along c, where the film's relative permittivity is 9.0.", "In size, the largest longitudinal d is 9.9 pC/N, along c. The largest voltage coefficient g of a plate with electrodes on its faces, which is d over the free crystal's permittivity, both along its normal, is 116 mV m/N, along c. The largest shear coefficient of any cut is 14.7 pC/N in size, with the field along (x, y, z) = (0.50, 0.00, 0.86), and the shear in a plane that contains the field. The hydrostatic coefficient, which is the polarisation that an equal pressure on all sides gives, is 0.3 pC/N in size. For a field along the polar axis, in whichever sense gives the larger result, the least of the three principal strain coefficients is −5.1 pC/N."]}, "run_times": {"this_property": ["r²SCAN DFPT Γ-point phonons, permittivity and Born charges with their ground state (16 atoms, 48 k-points, further k-points of its own for the field's response): 66 s on 16 vCPUs (AMD EPYC).", "r²SCAN single point with Berry-phase polarisation, 7 runs (16 atoms, 48 k-points): 67 to 76 s each on 4 vCPUs (AMD EPYC), summing to 8.6 min.", "Together these used 52 vCPU-minutes."]}}